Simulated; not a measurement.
{"formula": "TlPdPaS3", "space_group": "Cmcm", "property": "Bader charges", "method": {"name": "r²SCAN+rVV10, with Bader's analysis of the density", "program": "our DFT code", "known_error": "In our tests on over 100 crystals, our DFT code's and VASP's mean charges of an element differed by 0.01 e in the median, and by about 0.3 e at most, in perchlorates, where our DFT code's match a calculation with all the electrons."}, "notes": ["A Bader charge is not an oxidation state: in a salt it's usually smaller, and in an alloy it also counts how the atoms share the space.", "Our own script averages the atoms' charges, and gives any maximum of the density on a bond between two like atoms of a non-metal or metalloid to those atoms.", "The values leave out spin–orbit coupling.", "The remaining notes are on the crystal's structure and ground state.", "Few compounds of Pa have been made, so a missing competing phase is likelier than usual.", "Without spin–orbit coupling, a narrow gap in r²SCAN+rVV10 of a compound of Sb, Te, Hg or Tl can be too wide as well as too narrow.", "With spin–orbit coupling a gap in r²SCAN+rVV10 is usually too narrow, so it needn't be nearer the real one than the gap without."], "values": {"mean_charges_e": {"Tl": 0.62, "Pd": -0.01, "Pa": 2.24, "S": -0.95}, "mean_basin_volumes_Å3": {"Tl": 28.0, "Pd": 18.2, "Pa": 18.5, "S": 24.5}}, "structure": {"cell": {"a": 3.99, "b": 13.522, "c": 10.253}, "sites": [["Tl", "4c", 0, 0.2521, 0.25], ["Pd", "4c", 0, 0.5555, 0.25], ["Pa", "4a", 0, 0, 0], ["S", "4c", 0, 0.9444, 0.25], ["S", "8f", 0, 0.37, 0.536]], "relaxed_in": "r²SCAN+rVV10", "starting_structure": "a calculated one from the Alexandria database"}, "ground_state": {"method": "r²SCAN+rVV10", "program": "our DFT code", "energy_above_hull_meV_per_atom": 0, "magnetic_order": "none"}, "run_times": {"this_property": ["Our DFT code, r²SCAN+rVV10 single point with Bader charges (12 atoms, 144 k-points): 2.4 min on 4 vCPUs (Intel Xeon)."]}}